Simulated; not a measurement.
{"formula": "Rh5CuZn6", "space_group": "Immm", "property": "orbital make-up of the electronic states", "method": {"name": "r²SCAN, with Löwdin's projections of the states", "program": "our DFT code", "known_error": "In our tests on 61 crystals, our DFT code and VASP agreed within 0.05 eV on a centre and 1 point on a share nine times in ten, but another choice of orbitals often changes a share by 10 to 60% of itself, and typically moves a centre by 0.1 eV, or by 0.3 for an early metal's d and 0.7 for a metal's p."}, "notes": ["Our DFT code projects the states on free atoms' orbitals, made orthogonal by Löwdin's method, and our own script averages over energy, so counts and shares are approximate.", "A shell's centre is the mean energy of the middle 80% of its filled states, over all its element's atoms, and its marks are the means around their 10% and 90% points. Its count includes its share of the bonds, so a formally empty shell has one too.", "In our tests against measurement (in arXiv:1505.05245 and arXiv:2007.11150), r²SCAN put the d states of Zn and Cd 1.6 to 3.2 eV too high.", "Energies are from the Fermi level, and states are counted down to −12 eV, or −17 for Zn 3d. A shell may have gaps between its marks, so its centre is a mean and needn't be a level. Weight in a distant band can pull a mark far out, and the centre too.", "Densities of states are of both spins, and are converged to about 5%, except beside narrow peaks and in dips. Those at the Fermi level are averaged over about 0.1 eV, so beside a steep edge they take in its tail.", "The rest of the states lies in shells that aren't named, such as most elements' outer s, or in no orbital, as between the atoms. Most metals' empty p shells aren't projected on, so their neighbours' counts and shares take in part of that weight."], "values": {"filled_shells": {"Rh 4d": {"electrons_per_atom": 8.8, "centre_eV": -2.01, "lower_mark_eV": -4.8, "upper_mark_eV": -0.6}, "Cu 3d": {"electrons_per_atom": 9.8, "centre_eV": -2.87, "lower_mark_eV": -4.0, "upper_mark_eV": -1.8}, "Zn 3d": {"electrons_per_atom": 10.0, "centre_eV": -6.88, "lower_mark_eV": -7.3, "upper_mark_eV": -6.0}}, "states_at_the_fermi_level_per_eV_per_atom": 0.39, "mean_states_per_eV_per_atom_in_ranges_from_the_fermi_level": {"−1.5 to 0 eV": 1.14, "−0.3 to 0 eV": 0.44, "0 to 0.3 eV": 0.32, "0 to 1.5 eV": 0.25}, "shares_at_the_fermi_level_percent": {"Rh 4d": 70, "Zn 3d": 2, "Cu 3d": 2, "the rest": 26}, "states_at_the_fermi_level_per_eV_per_atom_of_its_element": {"Rh 4d": 0.65, "Cu 3d": 0.097, "Zn 3d": 0.017}}, "structure": {"cell": {"a": 4.183, "b": 6.014, "c": 12.57}, "sites": [["Rh", "2a", 0, 0, 0], ["Rh", "4i", 0, 0, 0.3392], ["Rh", "4j", 0.5, 0, 0.1673], ["Cu", "2d", 0.5, 0, 0.5], ["Zn", "4h", 0, 0.2539, 0.5], ["Zn", "8l", 0, 0.2484, 0.1674]], "relaxed_in": "r²SCAN", "starting_structure": "a calculated one from the Alexandria database"}, "ground_state": {"method": "r²SCAN", "program": "our DFT code", "energy_above_hull_meV_per_atom": 0, "magnetic_order": "none"}, "notes_on_the_results": {"notes": ["Within 1.5 eV of the Fermi level the density of states, per eV and atom and averaged over about 0.1 eV, is highest (1.53) at −0.65 eV. Within 1.5 eV of the Fermi level it is lowest (0.15) at +0.70 eV."]}, "run_times": {"this_property": ["Our DFT code, r²SCAN single point with density of states (12 atoms, 9×9×9 k-mesh, 17×17×17 k-mesh for the density of states): 69 s on 16 vCPUs (AMD EPYC)."]}}